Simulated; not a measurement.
{"formula": "NiCu6Au12", "space_group": "R-3", "property": "magnetic ground state among collinear orders", "method": {"name": "r²SCAN", "program": "dft", "known_error": "On metals of V to Ni other than oxides and halides in our tests, it told rightly whether a magnet has a net moment or is an antiferromagnet in 82 of 96, made strong magnets' net moments 14% too large on average, and gave moments to 13 of 22 that have no magnetic order. Its competing phases and elements may have used any of our builds. Put on one zero, their energies agreed within 0.13 meV per atom in nine of ten, but about one magnetic run in fifty ended in another state."}, "notes": ["The moments are spins alone, and a site's is that within a sphere whose radius is about 0.4 of its atom's shortest bond.", "The values with spin–orbit coupling rest on a further run, with no atom moved and the spins started along c. All the others leave it out.", "Plain r²SCAN's moments in the antiferromagnetic metals that we tested were about right where the measured ones are large, but 1 to 2 μB too high where those are about 2 μB or less. Plain r²SCAN also gives moments, small or large, to many metals that have no magnetic order."], "structure": {"cell": {"a": 12.134, "c": 6.878}, "sites": [["Ni", "3a", 0, 0, 0], ["Cu", "18f", 0.0339, 0.2825, 0.3332], ["Au", "18f", 0.0093, 0.14, 0.6657], ["Au", "18f", 0.0675, 0.5597, 0.6711]], "relaxed_in": "r²SCAN", "starting_structure": "a calculated one from the Alexandria database"}, "values": {"magnetic_order": "antiferromagnetic", "kind_of_order_is_decided_in_this_method": false, "net_moment_μB_per_formula_unit": 0.0, "site_moments_μB": {"Ni": [0.33, -0.33]}, "with_spin_orbit": {"sizes_of_spin_moments_μB": {"Ni": 0.46}}, "without_it_on_the_same_k_points": {"sizes_of_spin_moments_μB": {"Ni": 0.51}}}, "ground_state": {"method": "r²SCAN", "program": "dft", "energy_above_hull_meV_per_atom": 46}, "notes_on_the_results": {"notes": ["The magnetic order is undecided, since the lowest states are too close to rank with confidence. The values are for one of them. Spins are parallel out to 6.88 Å, and opposed in 2/3 of the Ni–Ni pairs at 7.37 Å and in 2/3 at 8.37 Å. The spins form alternating (110) layers, 6.1 Å apart. Only some starts reach its moments, and DFT often gives such a metal moments that the real one lacks, so this one's may not be real.", "This is the lowest state found from six collinear starts. With the two compared states relaxed and with the full k-points, this state lies 1.4 meV per Ni below the state without moments."]}}